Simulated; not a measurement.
{"formula": "RhAu3Sn6", "space_group": "P2_1/c", "property": "Mössbauer parameters", "of": {"nucleus": "197Au"}, "method": {"name": "r²SCAN", "program": "dft", "known_error": "Those of linear gold(I) were 11 to 38% too small, and those of square-planar gold(III) up to 1.9 mm/s off, most of all where the measured one is near zero."}, "notes": ["Spin–orbit coupling is left out, which can move the gradients at and beside Au and Sn. In our tests it moved some heavy elements' by next to nothing, and Bi's in Bi₂Se₃ by over half.", "The line was fitted to shifts from −1.47 to +2.45 mm/s, so one outside that range may be further off."], "values": {"sites": {"Au1": {"isomer_shift_mm_per_s": null, "quadrupole_splitting_mm_per_s": 1.52, "Vzz_1e21_V_per_m2": 13.8, "asymmetry": 0.47, "Vzz_axis": "at 80° to its shortest bond (to Sn)"}, "Au2": {"isomer_shift_mm_per_s": null, "quadrupole_splitting_mm_per_s": 1.51, "Vzz_1e21_V_per_m2": 13.4, "asymmetry": 0.61, "Vzz_axis": "at 80° to its shortest bond (to Sn)"}}}, "structure": {"cell": {"a": 7.047, "b": 6.653, "c": 11.754, "beta": 123.97}, "sites": [["Rh", "2a", 0, 0, 0], ["Au", "2d", 0.5, 0, 0.5], ["Au", "4e", 0.189, 0.1776, 0.7091], ["Sn", "4e", 0.0828, 0.1633, 0.415], ["Sn", "4e", 0.2577, 0.6229, 0.4086], ["Sn", "4e", 0.3973, 0.5518, 0.7376]], "relaxed_in": "r²SCAN", "starting_structure": "a calculated one from the Alexandria database"}, "ground_state": {"method": "r²SCAN", "program": "dft", "energy_above_hull_meV_per_atom": 56, "magnetic_order": "none"}, "notes_on_the_results": {"notes": ["The parameters are for atoms at rest. Velocities are for the γ ray of 77.3 keV. The splitting has the sign of eQVzz, for the ground level's tabulated quadrupole moment Q of +547 mb (Stone, IAEA, INDC(NDS)-0833, 2021). A site's number counts its element's sites in the structure's order.", "At Au1 the isomer shift comes out as +3.80 mm/s.", "At Au2 the isomer shift comes out as +2.90 mm/s.", "By Löwdin's projections in the DFT code, Au1's d orbitals hold 9.59 electrons, and dxy + dx²−y² − (dxz + dyz)/2 − dz² is −0.05, with z along the axis of Vzz; Au2's d orbitals hold 9.61 electrons, and dxy + dx²−y² − (dxz + dyz)/2 − dz² is −0.05, with z along the axis of Vzz. These counts move charge from anions to cations, so they compare only between sites with like neighbours, and to about 0.03 electron. A positive imbalance makes Vzz more positive, but uneven p orbitals, which aren't counted, often outweigh it.", "The isomer shift is against a source in Pt, from the density at the nucleus by a straight line that is fitted to the measured shifts of 12 sites. It misses those by nearly a fifth of their range, so the shift isn't given as a value."]}, "run_times": {"this_property": ["r²SCAN single point with electric field gradients (20 atoms, 420 k-points): 46 s on 16 vCPUs (Intel Xeon).", "r²SCAN single point with electric field gradients on a coarser k-mesh as a check (20 atoms, 200 k-points): 2.3 min on 4 vCPUs (Intel Xeon).", "r²SCAN single point (20 atoms, 200 k-points): 65 s on 16 vCPUs (Intel Xeon).", "Together these used 39 vCPU-minutes."]}}